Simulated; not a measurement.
{"formula": "Mo3Si", "space_group": "Pm-3n", "property": "the elastic constants, and the bulk, shear and Young's moduli", "method": {"name": "small strains, starting from the crystal as relaxed in vdW-DF-cx", "program": "VASP 6.6.1", "run_in": "vdW-DF-cx", "as_run": ["VASP strained the relaxed crystal, in vdW-DF-cx."], "in_general": "The cell is strained slightly along each independent direction, its atoms are relaxed, and the elastic constants are read from the stresses, in the ground state's own method and magnetic order. The moduli are Hill's means for a dense polycrystal at 0 K. They say how a perfect crystal gives at first, and nothing of when it yields or breaks. Our DFT code, VASP or ABINIT gives the forces and stresses, and our own scripts fit the constants to them. Outside our DFT code they also relax the atoms, and they correct VASP's stress for its cutoff."}, "notes": ["VASP strained the relaxed crystal, in vdW-DF-cx."], "values": {"bulk_modulus_in_GPa": 265, "shear_modulus_in_GPa": 137, "Young's_modulus_in_GPa": 350}, "structure": {"cell": {"a": 4.873}, "sites": [["Mo", "6c", 0.25, 0, 0.5], ["Si", "2a", 0, 0, 0]], "relaxed_in": "vdW-DF-cx", "starting_structure": "a measured one from the Crystallography Open Database"}, "notes_on_the_results": {"notes": ["Elastic constants in GPa (atoms relaxed under strains of about 2%): C₁₁ = 499, C₁₂ = 149, C₄₄ = 116.", "A polycrystal, by Hill's mean: bulk modulus 265 GPa, shear modulus 137 GPa, Young's modulus 350 GPa, Poisson's ratio 0.28."]}, "run_times": {"this_calculation": ["The learned potential PET-OMat, finite-difference Hessian to precondition DFT's relaxation, 2 runs (8 atoms): 9 to 10 s each on 4 vCPUs (AMD EPYC).", "VASP, vdW-DF-cx relaxation in a fixed cell for the elastic constants, 2 runs (8 atoms, 14×14×14 k-mesh): 8.8 min (2 steps) and 30 min (3 steps) on 16 vCPUs.", "Together these used 10 vCPU-hours."]}}